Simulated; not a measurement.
{"molecule": "C3F8", "what": "The cross section and rate for the ionisation of octafluoropropane by electrons, with its polarisability, in the gas", "formula": "C3F8", "smiles": "FC(F)(F)C(F)(F)C(F)(F)F", "about": "Each species is calculated as one molecule in vacuum, in its lowest form found. Molecules are chosen to fill series, and some have never been made.", "series": ["The ions of straight perfluoroalkanes, in the gas", "The ions of fluoropropanes, in the gas"], "method": {"structure": "The lowest form found of the neutral, a singlet, from starts that the learned potential OrbMol-v2 proposed. It was relaxed in ωB97X-D3(BJ), in PySCF.", "cross_section": "The binary-encounter-Bethe (BEB) model of Kim and Rudd (Phys. Rev. A 50, 3954), a formula with no fitted constant, on the binding and kinetic energies of Hartree–Fock orbitals from PySCF 2.15.1. Those are in def2-TZVP. The level with the largest share (99%) of the orbital that ωB97X-D3(BJ)'s ion lacks is moved to ωB97M-V's vertical ionisation energy, as is any that lies above that, and the others keep Hartree–Fock's energies, which are often too deep. The rates depend strongly on those levels, so they're rougher than the peak. It's the total over all the ions that a collision gives, but leaves out excitation followed by autoionisation. Orbitals of like energies are listed together.", "on_G₀W₀'s_levels": "The same sum, on ωB97X-D3(BJ)'s orbitals in that basis, with their binding energies from PySCF's G₀W₀ (density-fitted, by analytic continuation), and with no level moved. Each estimates a band of the photoelectron spectrum, without spin–orbit coupling, though beyond about 20 eV a real band often breaks up into satellites. Levels that DFT puts deeper than 40 eV only keep DFT's energies, and are marked so. A level's make-up is Löwdin's, in the free atoms' orbitals.", "dipole_and_polarisability": "ωB97M-V without its VV10 term, in PySCF, with all electrons in x2c-TZVPPall and diffuse functions. The polarisability is the electronic part alone, from the dipole in small static fields."}, "checks_against_measurements": ["On 13 measured peak cross sections of main-group molecules (etchants, CO2 and halides of Si, Ga, Ge and Sn), BEB on Hartree–Fock's levels is off by a mean of 1.54 Å² (20.6%), and it misses the limits that were set beforehand (20% in values, 50% in their differences, and 85% of those with the right sign). Its mean signed error is -9.8%, and its largest is 3.71 Å². Its differences between related molecules are 38% off, and 10 of the 11 that are clearly not zero have the right sign. On those 13, BEB on G₀W₀'s levels is off by 22.7%, and misses the limits too. On 7 more (alcohols, oxides of nitrogen and C2H2), which are too few to judge, the two are off by 12.5% and 20.6%, or 16.1% and 19.5% with a rough value for SiMe4.", "The rates, and the cross sections away from the peak, aren't checked.", "On 240 measured photoelectron bands up to 20 eV, of 50 small closed-shell molecules with no metal (matched in order), G₀W₀ is off by a mean of 0.24 eV (1.6%) and at most 1.0 eV, which passes the limit of 3% that was set beforehand. On 58 measured first bands of closed shells, many with heavy atoms, G₀W₀ is off by a mean of 0.15 eV (1.3%) and at most 0.5 eV, which passes the limit of 3% that was set beforehand. Radicals' aren't checked.", "On 16 measured polarisabilities (of hydrides, halides, three metallocenes and OsO4), ωB97M-V is off by a mean of 0.31 Å³ (3.6%), which passes the limit of 6% that was set beforehand, as do its trends. Its mean signed error is -2.2%, and its largest is 0.93 Å³. Its differences between related molecules are 11% off, and 23 of the 23 that are clearly not zero have the right sign."], "doubts": ["Some of these results are doubtful; see the notes after them."], "vertical_ionisation_energy_eV": {"ωB97M-V": 13.39, "PBE0-D3(BJ)": 13.11, "r²SCAN-D4": 12.56, "B2GP-PLYP-D3(BJ)": 13.52}, "Hartree–Fock_orbitals_[binding_eV,kinetic_eV,electrons]": [[15.6, 78.3, 2, "moved to the ionisation energy"], [17.5, 81.7, 2], [18.8, 94.3, 10], [19.3, 89.8, 4], [20.1, 87.1, 8], [20.7, 83.9, 6], [22.3, 79.1, 2], [23.4, 75.8, 6], [24.0, 72.7, 4], [24.6, 64.5, 2], [26.1, 79.8, 2], [28.1, 73.6, 2], [30.7, 64.6, 2], [45.6, 105.0, 10], [47.0, 96.4, 2], [48.3, 90.2, 4], [313.9, 436.4, 6], [717.7, 1013.4, 16]], "BEB_cross_section_Å²": {"15 eV": 0.0596, "20 eV": 0.399, "30 eV": 3.25, "50 eV": 7.43, "70 eV": 9.53, "100 eV": 10.8, "200 eV": 10.4, "500 eV": 7.19, "1000 eV": 4.66}, "its_peak": {"eV": 130, "Å²": 11.0}, "BEB_rate_coefficient_for_Maxwellian_electrons_m³_per_s": {"kT = 2 eV": {"value": 1.1e-17, "with_the_methods'_highest_and_lowest_ionisation_energies": [1e-17, 1.6e-17]}, "kT = 3 eV": {"value": 2e-16, "with_the_methods'_highest_and_lowest_ionisation_energies": [2e-16, 2.5e-16]}, "kT = 5 eV": {"value": 3e-15, "with_the_methods'_highest_and_lowest_ionisation_energies": [3e-15, 3.3e-15]}, "kT = 10 eV": {"value": 3.2e-14, "with_the_methods'_highest_and_lowest_ionisation_energies": [3.2e-14, 3.3e-14]}}, "on_G₀W₀'s_levels": {"G₀W₀_levels_[binding_eV,kinetic_eV,electrons,make-up]": [[13.9, 83.4, 2, "68% F 2p, 24% C 2p"], [15.7, 85.3, 2, "81% F 2p"], [16.2, 96.6, 6, "100% F 2p"], [16.5, 95.4, 4, "100% F 2p"], [17.1, 89.9, 6, "99% F 2p"], [17.7, 87.0, 6, "98% F 2p"], [18.1, 83.5, 6, "96% F 2p"], [20.2, 81.8, 2, "80% F 2p"], [21.1, 77.1, 6, "74% F 2p"], [21.8, 74.1, 4, "68% F 2p"], [22.2, 64.3, 2, "56% F 2p, 35% C 2p"], [23.6, 83.3, 2, "65% F 2p"], [25.0, 75.2, 2, "41% F 2p, 20% C 2p"], [27.1, 66.8, 2, "30% C 2s, 26% C 2p"], [39.4, 105.3, 10, "81% F 2s"], [40.7, 88.3, 4, "66% F 2s, 22% C 2s", "DFT's"], [41.0, 95.4, 2, "72% F 2s"], [287.1, 435.8, 6, "99% C 1s", "DFT's"], [675.7, 1012.8, 16, "100% F 1s", "DFT's"]], "BEB_cross_section_Å²": {"15 eV": 0.0339, "20 eV": 1.07, "30 eV": 4.85, "50 eV": 9.63, "70 eV": 11.9, "100 eV": 13.1, "200 eV": 12.3, "500 eV": 8.35, "1000 eV": 5.37}, "its_peak": {"eV": 122, "Å²": 13.2}, "BEB_rate_coefficient_for_Maxwellian_electrons_m³_per_s": {"kT = 2 eV": 1.8e-17, "kT = 3 eV": 3.6e-16, "kT = 5 eV": 5e-15, "kT = 10 eV": 4.6e-14}, "agreement": "Its first level, at 13.93 eV, is 4% above ωB97M-V's vertical ionisation energy. Its peak is 20% above that on Hartree–Fock's levels, and its rate at kT = 3 eV is 78% above theirs."}, "in_ωB97M-V": {"dipole_moment_D": 0.13, "mean_polarisability_Å³": 6.82}, "atoms_in_ωB97X-D3(BJ)_Å": "F 0.000 0.000 0.000; C -1.053 -0.725 -0.372; F -1.249 -0.558 -1.679; F -0.795 -2.010 -0.133; C -2.296 -0.255 0.436; F -2.458 1.062 0.223; F -2.046 -0.466 1.739; C -3.634 -0.965 0.081; F -3.971 -0.724 -1.185; F -4.592 -0.496 0.878; F -3.531 -2.281 0.260", "notes_on_the_results": {"doubts": ["ωB97M-V probably spreads the hole over the fluorines too widely. For 112 smaller fluorides where r²SCAN is similarly low, its vertical ionisation energy was a median 0.31 eV (2%) below CCSD(T)'s, and mostly 0.1 to 0.5 eV."]}, "run_times": ["ωB97X-D3(BJ) relaxations of a neutral species, with its vibrations, and its single points in four functionals and with spin–orbit coupling, and its ions at that structure, its Hartree–Fock orbitals and its dipole in small fields, in PySCF (11 atoms): 1,056 s on 8 vCPUs (AMD EPYC).", "ωB97X-D3(BJ) single points of a neutral and its cation, with the neutral's Hartree–Fock orbitals and G0W0 levels, in PySCF (11 atoms): 160 s on 8 vCPUs (AMD EPYC)."]}